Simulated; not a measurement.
{"step": "CH3C(CH)NCCH2* → CH3CCH* + CH2CN*", "face": "CoSi₂(111)", "about": "Part of a network of reactions for the thermal atomic layer deposition of CoSi2 on itself. The slab was cut from the crystal at rev-vdW-DF2's lattice (a = 5.349 Å), and is 10.7 Å thick, with its lowest 50% of atoms held and Si outermost. In rev-vdW-DF2 it had the lowest surface energy of 18 endings of 9 low-index faces that aren't polar, each in its smallest cell, at chemical potentials midway between those of the film's equilibria with its two neighbouring solids. In rev-vdW-DF2's tests of this slab with Cl, CO and an adatom, a finer k-mesh than the energies' moved an energy of adsorption by up to 0.02 eV (1.6%), a wider cell (where the site was the same) by 0.01 eV (1.2%), and more held layers by 0.09 eV (7.5%), where the percentages are of those energies' mean size.", "method": "Plane-wave PAW DFT in our DFT code. rev-vdW-DF2 made the structures and vibrations, from starts that learned potentials proposed, and r²SCAN+rVV10, optB88-vdW and RPBE are single points on those structures. optB88-vdW is close kin to rev-vdW-DF2, so their agreement shows little, and RPBE has no dispersion, so it binds large fragments too weakly. A star marks what is adsorbed. Each fragment is alone in its cell on a clean face, where a film that grows is crowded and rough. Energies are electronic, with no zero-point energy unless they say so. The slab is Co36Si72, with its lowest 54 atoms held, in a cell of 1.12 nm² by 27.5 Å, with a dipole correction. Its k-mesh is 2×2 shifted for structures and 3×3 shifted for energies, which are extrapolated from a Gaussian smearing of 0.2 eV. Each energy had a search for lower electronic states. rev-vdW-DF2's also tested for a magnet, and the other methods have spin only where it found one. Wavenumbers are with the slab held still, so by the reduced mass the stretch of a bond to one of its atoms is too low, by up to about half where that atom is much the lighter. Reactants and products are each at their lowest found, and apart, from runs that aren't among those timed here. Atoms count as bonded within 1.22 times the sum of their covalent radii plus 0.1 Å, and hollows of different stacking aren't told apart.", "search": "The learned potential PET-MAD began 18 scans and 40 guesses with the bonds half made, and refined the lowest, which it also tried at 24 other places. Another learned potential climbed from 32 copies of the lowest tops. DFT tried 2 of the lowest paths, and a lower one may exist. Moves between sites and conformers are taken to be faster than the step. One calculator jumped between all these structures, which is the likely cause of any warning on its trajectory's energy.", "known_errors": ["Against 15 barriers of small molecules on Ru, Rh, Ir and NiAl, derived from measurements (three are those of functionals that match molecular beams, one of them RPBE), the mean absolute error was 0.41 eV (46% of the mean size) in rev-vdW-DF2, 0.50 (55%) in r²SCAN+rVV10, 0.35 (39%) in optB88-vdW and 0.16 (18%) in RPBE. On average rev-vdW-DF2 put the 7 from the gas 0.56 eV (77%) too low, the 5 splittings on the surface 0.29 eV (31%) too low and the 3 recombinations 0.28 eV (22%) too high. In rev-vdW-DF2, 29 differences between them of over 0.2 eV (0.87 on average) were 58% off, and 86% had the right sign. So rev-vdW-DF2 missed our pass mark (0.2 eV and 25%, with differences under 50% off and 85% right in sign). RPBE met it. Trends between faces are barely tested. No measured case had a halogen, a precursor or a large ligand, or was on Mo or a silicide.", "A random 162 steps were searched again on PET-MAD alone, about three times as hard and from another seed. In rev-vdW-DF2 its top was over 0.1 eV lower (about 14% of a typical barrier) in 24, and that much higher in 11. Only 10 of the lower ones were converged saddles that lead to the products, and those were at most 0.5 eV lower.", "As a test of the program alone, VASP made r²SCAN+rVV10 single points on the same structures for 1099 steps of smaller fragments without spin. Its barriers differed from our DFT code's by a mean 0.004 eV (0.6% of their mean size), and by at most 0.03."], "outcome": "The top is a saddle that was converged on DFT's forces, with a negative curvature along its mode. DFT relaxations from its two sides gave the structures before and after it. Those could stop at 0.05 eV/Å, so either may be a shelf and no true minimum.", "top_above_the_reactants_eV": {"rev-vdW-DF2": 1.18, "r²SCAN+rVV10": 1.17, "optB88-vdW": 1.19, "RPBE": 1.23, "range": "0.06 eV, 5% of their mean size (0.02 eV without RPBE)"}, "reaction_energy_eV": {"rev-vdW-DF2": 0.23, "r²SCAN+rVV10": 0.04, "optB88-vdW": 0.17, "RPBE": 0.09, "range": "0.19 eV, 143% of their mean size (0.19 eV without RPBE)", "signs": "agree"}, "rates": {"about": "By transition-state theory, at kT/h over the highest in free energy of the top and the two sides, with no tunnelling, diffusion or count of equivalent paths. Where two fragments meet, a constant is per site, and is to be multiplied by both coverages. The adsorbate's atoms vibrate harmonically on a rigid slab, with imaginary modes and those under 50 cm⁻¹ raised to that, which understates the entropy of what is loosely bound.", "°C": [200, 300, 400], "forward": {"rev-vdW-DF2_zero_point_change_to_the_top_eV": -0.08, "rev-vdW-DF2_prefactor_over_the_top_at_300_°C_per_s": "3.1e+12", "log10_rate_constant_per_s": {"rev-vdW-DF2": [0.7, 2.8, 4.3], "r²SCAN+rVV10": [0.8, 2.9, 4.4], "optB88-vdW": [0.6, 2.7, 4.2], "RPBE": [0.2, 2.4, 3.9], "range": [0.6, 0.5, 0.5], "range_without_RPBE": [0.2, 0.2, 0.2]}}, "backward": {"rev-vdW-DF2_zero_point_change_to_the_top_eV": 0.0, "rev-vdW-DF2_prefactor_over_the_top_at_300_°C_per_s": "1.4e+12", "log10_rate_constant_per_s": {"rev-vdW-DF2": [2.1, 3.9, 5.1], "r²SCAN+rVV10": [0.2, 2.3, 3.7], "optB88-vdW": [1.4, 3.2, 4.5], "RPBE": [0.1, 2.2, 3.7], "range": [2.0, 1.7, 1.4], "range_without_RPBE": [1.9, 1.6, 1.4]}}}, "in_rev-vdW-DF2": {"apart": {"CH3C(CH)NCCH2*": "C to 1 Co and 1 Si (×3); N to 1 Si", "CH2CN*": "C to 1 Si; C to 1 Co and 1 Si; N to 1 Co and 1 Si", "CH3CCH*": "C to 1 Co and 1 Si (×2)"}, "along_the_path": {"before": {"eV_against_the_top_on_the_structures_mesh": -0.24, "parting_C3–N8_Å": 1.53, "bonded": "C to 1 Co and 1 Si (×2); C to 1 Co and 2 Si; N to 1 Co and 1 Si; C to 1 Si"}, "top": {"eV_against_the_top_on_the_structures_mesh": 0.0, "parting_C3–N8_Å": 1.98, "bonded": "C to 1 Co and 1 Si (×3); N to 1 Co and 1 Si; C to 1 Si"}, "after": {"eV_against_the_top_on_the_structures_mesh": -0.36, "parting_C3–N8_Å": 2.9, "bonded": "C to 1 Co and 1 Si (×3); N to 1 Co and 1 Si; C to 1 Si"}}, "at_the_top": {"bonds_to_the_slab_Å": {"C1–Si(s)": [1.87], "C1–Co(s)": [2.06], "C3–Co(s)": [2.08], "C3–Si(s)": [2.26], "N8–Si(s)": [1.76], "N8–Co(s)": [2.04], "C9–Si(s)": [1.96], "C9–Co(s)": [2.03], "C10–Si(s)": [1.98]}, "own_bonds_Å": {"C1–C3": 1.46, "C3–C4": 1.51, "N8–C9": 1.35, "C9–C10": 1.51}, "bader_charge_e": -2.92, "bader_charges_e": {"C1": -0.82, "C3": -0.2, "C4": 0.04, "N8": -1.4, "C9": -0.15, "C10": -0.54}, "work_function_eV": {"clean": 5.15, "with_it": 4.4}, "d_band_centre_of_the_bonded_atoms_when_clean_eV": -1.26, "largest_move_of_a_slab_atom_Å": 0.31, "wavenumbers_cm-1": "294i 162 177 217 231 267 296 352 401 446 455 510 533 567 662 715 816 913 951 983 1013 1027 1081 1126 1167 1271 1349 1375 1417 1421 2919 2968 2983 3003 3006 3033", "structure_Å": "C1 0.00 0.00 1.18; H2 -0.51 -0.11 2.14; C3 1.39 0.46 1.20; C4 2.08 0.36 2.55; H5 3.04 0.91 2.56; H6 1.44 0.75 3.35; H7 2.30 -0.70 2.76; N8 1.33 2.44 1.11; C9 0.16 3.09 1.25; C10 0.18 4.50 1.78; H11 0.94 4.63 2.57; H12 -0.80 4.86 2.13; Co(s) -1.17 0.06 -0.52; Si(s) 0.65 -1.30 0.00; Co(s) 2.47 0.00 -0.51; Co(s) 0.69 3.12 -0.71; Si(s) 2.68 2.17 0.00; Si(s) -1.30 2.22 0.28; Si(s) 0.61 5.46 0.10"}}, "run_times": ["a search for a fragment's poses with the learned potential PET-MAD (120 atoms): 1,052 s on 16 vCPUs (AMD EPYC).", "a search for a step's saddles with the learned potential PET-MAD (120 atoms): 1,290 s on 16 vCPUs (AMD EPYC).", "rev-vdW-DF2 search for a saddle and its ends in our DFT code, with the learned potential PET-MAD choosing the steps (120 atoms): 973 s on 16 vCPUs (AMD EPYC).", "rev-vdW-DF2 relaxation of a slab in our DFT code (108 atoms): 32 s on 16 vCPUs (AMD EPYC).", "rev-vdW-DF2 single point on a slab in our DFT code, with a search for lower electronic states, 3 runs (108 to 120 atoms): 19 to 468 s each on 16 vCPUs (AMD EPYC).", "r²SCAN+rVV10 single point on a slab in our DFT code, with a search for lower electronic states, 2 runs (108 to 120 atoms): 115 to 170 s each on 16 vCPUs (AMD EPYC).", "optB88-vdW single point on a slab in our DFT code, with a search for lower electronic states, 2 runs (108 to 120 atoms): 45 to 59 s each on 16 vCPUs (AMD EPYC).", "RPBE single point on a slab in our DFT code, with a search for lower electronic states, 2 runs (108 to 120 atoms): 34 to 118 s each on 16 vCPUs (AMD EPYC, Intel Xeon).", "searches for saddles and their ends with a learned potential, and not DFT (120 atoms): 10 s on one shared H100.", "rev-vdW-DF2 force constants of an adsorbate by finite differences in our DFT code, 2 runs (120 atoms): 634 to 861 s each on 16 vCPUs (AMD EPYC, Intel Xeon)."]}